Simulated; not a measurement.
{"formula": "Pt9CuAl2", "space_group": "P4/mmm", "property": "plasma frequency and Fermi velocity", "method": {"name": "r²SCAN", "program": "The DFT code and BoltzTraP2 26.3.1", "known_error": "In our tests on 28 metals, its plasma frequencies missed the measured ones by 13% in the median and were mostly too high, most of all in the magnets Fe and FeSn, at 1.7 and 2.6 times the measured."}, "notes": ["BoltzTraP2 interpolated the bands from 1836 irreducible k-points. The sums over the Fermi surface are at 300 K, without spin–orbit coupling. The plasma frequency is Drude's, unscreened. All electrons are taken to have one mean free path λ, which isn't calculated. Correlations that make electrons heavier are left out."], "structure": {"cell": {"a": 3.881, "c": 11.657}, "sites": [["Pt", "1a", 0, 0, 0], ["Pt", "2e", 0, 0.5, 0.5], ["Pt", "2g", 0, 0, 0.334], ["Pt", "4i", 0, 0.5, 0.167], ["Cu", "1c", 0.5, 0.5, 0], ["Al", "2h", 0.5, 0.5, 0.3291]], "relaxed_in": "r²SCAN", "starting_structure": "a calculated one from the Alexandria database"}, "values": {"plasma_frequency_eV": 5.12, "rms_fermi_velocity_1e5_m_per_s": 4.15, "resistivity_times_mean_free_path_1e-16_ohm_m2": 8.65, "lowest_plasma_frequency_eV": 4.47, "highest_plasma_frequency_eV": 5.42, "resistivity_times_mean_free_path_along_best_axis_1e-16_ohm_m2": 7.8, "resistivity_times_mean_free_path_along_worst_axis_1e-16_ohm_m2": 11.1}, "ground_state": {"method": "r²SCAN", "program": "dft", "energy_above_hull_meV_per_atom": 27, "magnetic_order": "none"}, "notes_on_the_results": {"notes": ["The plasma frequency is 5.42 eV in the ab plane and 4.47 along c, with a root mean square of 5.12. On their own k-mesh, these sums have 0.85 states per eV and atom at the Fermi level.", "The resistivity times λ is 7.80 × 10⁻¹⁶ Ω m² in the ab plane and 11.1 along c, with a harmonic mean of 8.65."]}, "run_times": {"this_property": ["r²SCAN single point with band energies (12 atoms, 256 k-points, bands at 56 k-points): 24 s on 4 vCPUs (AMD EPYC).", "r²SCAN single point with band energies, 10 runs (12 atoms, 256 k-points): from 6 s (bands at 126 k-points) to 41 s (bands at 612 k-points) on 16 vCPUs, summing to 3.9 min.", "BoltzTraP2, band interpolation and Boltzmann transport, 5 runs (12 atoms, 10 bands): from 5 s (56 irreducible k-points) to 22 s (1,836 irreducible k-points) on 4 vCPUs (Intel Xeon), summing to 48 s.", "Together these used 67 vCPU-minutes."]}}